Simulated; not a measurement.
{"formula": "ScTi4Co5", "space_group": "P4/mmm", "property": "optical response and colour of a metal", "method": {"name": "r²SCAN", "program": "dft", "known_error": "In our tests on 21 metals, its reflectance near 633 nm missed the measured one by 4 percentage points in the median, but by 19 to 28 in copper, TiN and AuAl₂, and in an earlier test by 38 in VN."}, "notes": ["The spectrum is that of independent particles, without local fields or spin–orbit coupling. The free electrons' damping isn't calculated, but taken as 0.1 eV. The transitions between bands are smeared by 0.1 eV, and their lifetimes, which would smooth peaks and dips, are left out.", "A reflectance is a flat surface's at normal incidence, and the colour is that of its mirror reflection in daylight. They and ε are means over polarisations. The film is free-standing and has that mean ε, and the sunlight is AM1.5G. The sphere is far smaller than the wavelength, and a value for a range is a mean over photon energy.", "These are the figures of the magnetic order that is given, and can change much with that order. The plasma energy and colour can be far off if the moments are false.", "The lowest plasmon is taken as the first energy at which ε₁ rises through zero with an ε₂ under 2, or under 5 if that zero is sharp. The strongest peak of energy loss can lie far higher. Over 8 eV ε₁ often grazes zero, so the plasmon can be many eV wide, and another zero could have counted. Its energy hasn't been tested against measurement.", "The remaining notes are on the crystal's structure and ground state.", "r²SCAN puts the magnetic metals Cr, Fe and Co too low in energy beside many of their compounds, so one that has been made can seem unstable, most of all where that element is among its competing phases.", "r²SCAN can give a metal moments that are too large, or that the real one lacks, and can choose the wrong order."], "structure": {"cell": {"a": 3.013, "c": 15.179}, "sites": [["Sc", "1a", 0, 0, 0], ["Ti", "2g", 0, 0, 0.2047], ["Ti", "2g", 0, 0, 0.402], ["Co", "1d", 0.5, 0.5, 0.5], ["Co", "2h", 0.5, 0.5, 0.1147], ["Co", "2h", 0.5, 0.5, 0.3054]], "relaxed_in": "r²SCAN", "starting_structure": "a calculated one from the Alexandria database"}, "values": {"unscreened_plasma_energy_of_free_electrons_eV": 3.93, "least_unscreened_plasma_energy_over_polarisations_eV": 3.61, "polarisation_of_plasmon_and_onset": "across c", "lowest_plasmon_eV": 15.45, "interband_onset_eV": null, "reflectance_percent": {"450 nm": 54, "550 nm": 50, "633 nm": 49, "650 nm": 48}, "permittivity_at_633_nm": {"ε1": 15, "ε2": 20}, "interband_ε2": {"0.5 eV": 35, "0.75 eV": 15, "1 eV": 10, "1.25 eV": 12, "1.5 eV": 15, "2 eV": 20, "3 eV": 26, "5 eV": 9.2}, "colour_CIELAB": {"L*": 76, "a*": 1, "b*": -4, "C*": 4}, "sunlight_absorbed_by_an_opaque_piece_percent": 49, "daylight_through_a_10_nm_film_percent": 20, "width_of_hyperbolic_range_eV": 0.0, "absorption_of_a_small_sphere_in_water_um2_per_um3": {"400 to 700 nm": 8.1, "700 to 1350 nm": 5.6}, "mean_interband_ε2_from_800_to_2500_nm": 15}, "ground_state": {"method": "r²SCAN", "program": "dft", "energy_above_hull_meV_per_atom": 2, "magnetic_order": "ferromagnetic"}, "notes_on_the_results": {"notes": ["The free electrons' plasma energy is 3.93 eV (4.1 across c and 3.6 along c). The plasmon is given for light polarised across c, where the crystal conducts best. That polarisation's ε₁ first rises through zero at 1.02 eV, but with an ε₂ of 11 that is too damped to count as a plasmon. The lowest zero that is sharp, or has little loss, is the plasmon at 15.45 eV.", "Up to 8 eV, the mean ε₂ of the transitions between bands has a local peak of 26 at 2.8 eV. For light polarised across c, the ε₂ of the transitions between bands is already over 1 at 0.3 eV, the lowest energy that is looked at, so no onset is given. A clear window, in which it stays under 1 just above the plasmon, is looked for only where the plasmon lies under 5 eV.", "Between 0.5 and 5 eV, a small sphere of it in water absorbs with its most prominent peak at 0.97 eV, where its cross-section for each volume is 8.5 μm² per μm³ and ε is −3.1 + 12i for the polarisation that absorbs most. By 5 eV that cross-section has risen further, to 56. The sphere's plasmon needs ε₁ near −3.5 and a small ε₂.", "From 0.96 eV to 1.02 eV, ε₁ is negative for one polarisation and positive for another. But to count as hyperbolic it has to be larger in size than ε₂ in both, and no such range is 0.05 eV wide. Within that stretch it comes nearest at 0.99 eV, where ε is −1.8 + 11i across c and 2.1 + 12i along c."]}, "run_times": {"this_property": ["r²SCAN single point with independent-particle optics (10 atoms, 676 k-points, 338-point k-mesh for the optics, 172 bands, k·p interpolation between the k-points, spin-polarised): 51 s on 16 vCPUs (AMD EPYC)."]}}